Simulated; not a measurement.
{"formula": "Zr5TaFe4", "space_group": "P4/mmm", "property": "orbital make-up of the electronic states", "method": {"name": "r²SCAN, with Löwdin's projections of the states", "program": "our DFT code", "known_error": "In our tests on 61 crystals, our DFT code and VASP agreed within 0.05 eV on a centre and 1 point on a share nine times in ten, but another choice of orbitals often changes a share by 10 to 60% of itself, and typically moves a centre by 0.1 eV, or by 0.3 for an early metal's d and 0.7 for a metal's p."}, "notes": ["Our DFT code projects the states on free atoms' orbitals, made orthogonal by Löwdin's method, and our own script averages over energy, so counts and shares are approximate.", "A shell's centre is the mean energy of the middle 80% of its filled states, over all its element's atoms, and its marks are the means around their 10% and 90% points. Its count includes its share of the bonds, so a formally empty shell has one too.", "Energies are from the Fermi level, and states are counted down to −12 eV, or −17 for Zr 4d and Ta 5d. A shell may have gaps between its marks, so its centre is a mean and needn't be a level. Weight in a distant band can pull a mark far out, and the centre too.", "Densities of states are of both spins, and are converged to about 5%, except beside narrow peaks and in dips. Those at the Fermi level are averaged over about 0.1 eV, so beside a steep edge they take in its tail.", "The rest of the states lies in shells that aren't named, such as most elements' outer s, or in no orbital, as between the atoms. Most metals' empty p shells aren't projected on, so their neighbours' counts and shares take in part of that weight.", "These states are calculated without spin–orbit coupling, which would split Ta 5d.", "The remaining notes are on the crystal's structure and ground state.", "r²SCAN puts the magnetic metals Cr, Fe and Co too low in energy beside many of their compounds, so one that has been made can seem unstable, most of all where that element is among its competing phases.", "r²SCAN can give a metal moments that are too large, or that the real one lacks, and can choose the wrong order."], "structure": {"cell": {"a": 3.209, "c": 16.589}, "sites": [["Zr", "1a", 0, 0, 0], ["Zr", "2g", 0, 0, 0.1898], ["Zr", "2g", 0, 0, 0.3799], ["Ta", "1d", 0.5, 0.5, 0.5], ["Fe", "2h", 0.5, 0.5, 0.0952], ["Fe", "2h", 0.5, 0.5, 0.2859]], "relaxed_in": "r²SCAN", "starting_structure": "a guess, made by putting other elements into a known structure and scaling its cell"}, "values": {"filled_shells": {"Zr 4d": {"electrons_per_atom": 3.2, "centre_eV": -1.98, "lower_mark_eV": -3.6, "upper_mark_eV": -0.5}, "Ta 5d": {"electrons_per_atom": 4.0, "centre_eV": -1.55, "lower_mark_eV": -3.2, "upper_mark_eV": -0.3}, "Fe 3d": {"electrons_per_atom": 6.9, "centre_eV": -1.58, "lower_mark_eV": -2.9, "upper_mark_eV": -0.5}}, "states_at_the_fermi_level_per_eV_per_atom": 0.68, "mean_states_per_eV_per_atom_in_ranges_from_the_fermi_level": {"−1.5 to 0 eV": 1.58, "−0.3 to 0 eV": 0.91, "0 to 0.3 eV": 0.57, "0 to 1.5 eV": 0.77}, "shares_at_the_fermi_level_percent": {"Zr 4d": 38, "Fe 3d": 33, "Ta 5d": 14, "the rest": 15}, "states_at_the_fermi_level_per_eV_per_atom_of_its_element": {"Zr 4d": 0.51, "Ta 5d": 0.97, "Fe 3d": 0.56}}, "ground_state": {"method": "r²SCAN", "program": "our DFT code", "energy_above_hull_meV_per_atom": 136, "magnetic_order": "antiferromagnetic"}, "notes_on_the_results": {"notes": ["Within 1.5 eV of the Fermi level the density of states, per eV and atom and averaged over about 0.1 eV, is highest (2.28) at −1.10 eV. It stays above half of that from −2.48 to −0.28 eV, which reaches beyond those 1.5 eV. Within 1.5 eV of the Fermi level it is lowest (0.52) at +0.15 eV."]}, "run_times": {"this_property": ["Our DFT code, r²SCAN single point with density of states (20 atoms, 363 k-points, 1,200-point k-mesh for the density of states, spin-polarised): 3.1 min on 16 vCPUs (AMD EPYC)."]}}